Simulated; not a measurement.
{"formula": "Ba2LaTaO6", "space_group": "C2/m", "property": "quasiparticle band gap", "method": {"name": "G₀W₀ from r²SCAN, without phonons or spin–orbit coupling, but for the values that name the coupling", "program": "dft", "known_error": "In our tests on 47 oxides of early transition metals, G₀W₀ from r²SCAN was nearly always too wide: by 0.3 eV on average against ten band gaps, and by 1.2 against 37 edges of absorption. With Ti, V or Cr that is probably partly because our basis is incomplete."}, "notes": ["r²SCAN puts the empty f levels of La among the d levels and mixes the two, which GW on fixed orbitals can't undo. Where those states form the conduction bottom, the gap can come out too wide. In our tests on eleven such crystals, a start from HSE06 gave from 0.7 eV less to 0.5 more than one from r²SCAN, and 0.2 less in the median, where in other wide gaps it gives 0.2 to 0.5 more.", "For the gap with spin–orbit coupling, each band edge is moved as the coupling moves it in r²SCAN.", "Excitons absorb light below this gap: by some tens of meV in a covalent semiconductor, by up to several tenths of an eV in an oxide, and by 1 to 4 eV where molecular ions or separate groups, such as NO₂⁻ or VO₄³⁻, hold them.", "The DFT code gives the quasiparticle levels, and our own scripts extrapolate them in plane waves and k-points and interpolate them onto a denser mesh of k-points.", "Coordinates of k are in the reciprocal axes of the conventional cell."], "caution": "Some of these results are doubtful; see the notes after them.", "structure": {"cell": {"a": 10.533, "b": 6.094, "c": 6.169, "beta": 125.14}, "sites": [["Ba", "4i", 0.2479, 0, 0.7412], ["La", "2a", 0, 0, 0], ["Ta", "2d", 0, 0.5, 0.5], ["O", "4i", 0.2738, 0, 0.2023], ["O", "8j", 0.0394, 0.269, 0.3145]], "relaxed_in": "r²SCAN", "starting_structure": "a calculated one from the Materials Project"}, "values": {"band_gap_eV": 5.58, "gap_type": "indirect, but nearly direct", "valence_top_at": "zone-boundary point k = (0, 0, 0.5)", "conduction_bottom_at": "zone-boundary point k = (1, 0, 0)", "least_direct_gap_eV": 5.67, "least_direct_gap_at": "zone-boundary point k = (1, 0, 0)", "numerical_error_eV": 0.09, "quasiparticle_weight_at_valence_top": 0.76, "quasiparticle_weight_at_conduction_bottom": 0.82, "gap_between_the_same_states_in_r²SCAN_eV": 4.17, "gap_between_the_same_states_with_bare_exchange_eV": 14.0, "band_gap_with_spin_orbit_eV": 5.54, "gap_type_with_spin_orbit": "indirect", "valence_top_with_spin_orbit_at": "near k = (0.67, 0.33, −0.58)", "conduction_bottom_with_spin_orbit_at": "Γ", "least_direct_gap_with_spin_orbit_eV": 5.67}, "ground_state": {"method": "r²SCAN", "program": "dft", "energy_above_hull_meV_per_atom": 0, "band_gap_eV": 4.13, "band_gap_with_spin_orbit_eV": 4.12, "magnetic_order": "none"}, "notes_on_the_results": {"notes": ["In r²SCAN the valence-band top is at a point near k = (0.68, 0.3, −0.59), where G₀W₀'s band is too near its own top to tell which is higher.", "On 27 k-points, with the screening and the empty bands cut off at 100 eV, G₀W₀'s gap is an unconverged 5.18 eV. Extrapolating the mesh, from 16 and 27 points, changes that by 0.00 eV. Extrapolating the basis, by runs with harder PAW files and cutoffs of up to 260 eV on a coarser mesh, and by a remainder that is fitted to higher cutoffs in small cells, changes it by +0.41 eV. An edge lies between the mesh's points, where the correction is interpolated. The numerical error is about ±0.09 eV, mostly from the basis.", "Spin–orbit coupling changes r²SCAN's gap by under 0.02 eV."]}, "run_times": {"this_property": ["G₀W₀@r²SCAN quasiparticle energies with their ground state, 5 runs (10 atoms): from 8 s (4 k-points, 408 bands, 100 eV screening cutoff) to 26 s (3×3×3 k-mesh, 408 bands, 100 eV screening cutoff) on 4 vCPUs (AMD EPYC), summing to 91 s.", "G₀W₀@r²SCAN quasiparticle energies with their ground state (10 atoms, 4 k-points, 1,588 bands, 260 eV screening cutoff): 24 s on 16 vCPUs (AMD EPYC).", "r²SCAN single point with band energies, 2 runs (10 atoms, 60 k-points): 6 s (bands at 2 k-points) and 8 s (bands at 13 k-points) on 4 vCPUs (AMD EPYC).", "r²SCAN+SOC single point with band energies (10 atoms, 60 k-points, with a search for the band edges over many further k-points): 16 s on 16 vCPUs (AMD EPYC).", "Together these used 18 vCPU-minutes."]}}